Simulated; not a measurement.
{"formula": "BaPt2S3", "space_group": "P4_12_12", "property": "surface energy and band edges", "of": {"face": "(0 0 1)", "terminations": ["BaS2 (out of BaS3), with 2 Pt at 1.53 Å beneath it as cut", "S (out of BaS3), with 2 Pt at 1.50 Å beneath it as cut"]}, "method": {"name": "r²SCAN on a slab, with HSE06 for the band edges that are marked so", "program": "dft", "known_error": "In our tests on ten faces, ionisation energies were on average 0.4 eV off in HSE06 and 0.8 in r²SCAN, and up to 1.1 and 1.7 too low (MgO), and seven faces' affinities 0.3 and 0.4 eV off on average, and up to 0.9 and 1.2; the surface energy is untested."}, "notes": ["The band edges given are the crystal's own.", "The surface stress is rough: in our test on one face of a metal, it went from 0.8 to 1.9 N/m with the mesh and the thickness.", "The cut shares one plane's atoms unevenly between the two sides, and a face that ends in a whole plane can have very different values.", "The cut breaks 10.8 Ba–S (3.19 to 3.52 Å) and 4.3 Pt–S (2.30 Å) bonds per nm², for the two new faces together.", "The slab's two sides differ, so its energy and stress are their means, and any pair of numbers is in the order of the terminations.", "The slab is bare and stoichiometric. A learned potential (PET-OMat) chose its cut and starting positions, from which r²SCAN relaxed it, with its middle held. A reconstruction may have been missed.", "The values leave out spin–orbit coupling.", "The remaining notes are on the crystal's structure and ground state.", "The gap in r²SCAN is typically 20 to 30% too narrow, by our tests."], "caution": "Some of these results are doubtful; see the notes after them.", "structure": {"cell": {"a": 6.815, "c": 12.387}, "sites": [["Ba", "4a", 0.1768, 0.1768, 0], ["Pt", "8b", 0.0062, 0.25, 0.3749], ["S", "4a", 0.7444, 0.7444, 0], ["S", "8b", 0.165, 0.256, 0.7461]], "relaxed_in": "r²SCAN", "starting_structure": "a measured one from the Crystallography Open Database", "slab": {"atoms": 48, "thickness_A": 24.8, "surface_cell": {"a": 6.82, "b": 6.82, "gamma": 90.0}}}, "values": {"mean_surface_energy_J_per_m2": 0.99, "ionisation_energy_eV": [3.79, 5.68], "electron_affinity_eV": [2.54, 4.43], "ionisation_energy_hse06_eV": [4.33, 6.18], "electron_affinity_hse06_eV": [2.26, 4.11], "work_function_eV": [3.46, 5.35], "mean_tensile_surface_stress_averaged_over_directions_N_per_m": 0.8, "outer_atoms_move_out_from_slab_middle_A": [{"Ba": -0.14, "S": {"least": -0.3, "greatest": 0.06}}, {"S": -0.19}]}, "ground_state": {"method": "r²SCAN", "program": "dft", "energy_above_hull_meV_per_atom": 0, "magnetic_order": "none"}, "notes_on_the_results": {"notes": ["Relaxing moves S atoms by up to 1.7 Å, so the values are of a face that has rearranged, and may no longer end as it was cut.", "The slab has next to no gap, because its faces have states of their own or charge passes between them. Moments or a larger reconstruction could open a gap and lower the energy.", "HSE06 was run on a mesh that is coarse for a slab with no gap, so its band edges are less sure.", "Another cut of this face, which the learned potential puts about as low or lower, wasn't calculated to the end or failed a check."]}, "run_times": {"this_property": ["The learned potential PET-OMat, first guess at the structure, which DFT may not use (24 atoms): 9 s on 4 vCPUs (AMD EPYC).", "The learned potential PET-OMat, screening and relaxations of candidate slabs, 3 runs (at most 128 atoms): from 68 s (1 face) to 8.0 min (12 faces) on 16 vCPUs (Intel Xeon), summing to 11 min.", "r²SCAN single point, 27 runs: from 17 s (24 atoms, 9 k-points, cell with vacuum) to 9.3 min (144 atoms, 16 k-points, cell with vacuum) on 16 vCPUs (AMD EPYC), summing to 47 min.", "r²SCAN single point, 3 runs (24 atoms): from 31 s (75 k-points) to 36 s (30 k-points) on 4 vCPUs (AMD EPYC), summing to 1.7 min.", "r²SCAN relaxation in a fixed cell, 13 runs (cell with vacuum): from 49 s (24 atoms, 9 k-points, 11 steps) to 4.2 min (72 atoms, 18 k-points, 8 steps) on 16 vCPUs, summing to 24 min.", "r²SCAN single point with band energies, 4 runs (cell with vacuum): from 3.5 min (48 atoms, 64 k-points, bands at 20 k-points) to 4.9 min (72 atoms, 40 k-points, bands at 14 k-points) on 16 vCPUs (AMD EPYC), summing to 16 min.", "r²SCAN single point with band energies, 2 runs (24 atoms, bands at 1 k-point): 18 s (18 k-points) and 21 s (32 k-points) on 4 vCPUs (AMD EPYC).", "HSE06 single point with band energies (24 atoms, 32 k-points, bands at 3 k-points): 64 s on 32 vCPUs (AMD EPYC).", "HSE06 single point, 4 runs (cell with vacuum): from 60 s (24 atoms, 9 k-points) to 4.2 min (48 atoms, 6 k-points) on 16 vCPUs (AMD EPYC), summing to 12 min.", "Together these used 30 vCPU-hours.", "These runs were for 8 cuts of its faces together."]}}